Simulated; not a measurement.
{"material": "ZrO2 with Al on 12.5% of the cation sites and compensating vacancies on 3.12% of the O sites, as a (001) film at -2% biaxial strain", "series": ["ZrO2 with 2n Al on cation sites and n anion vacancies, in a cell of 32 formula units, as a (001) film at -2% strain: the number n changes", "Fluorite oxides with 4 Al on cation sites and 2 anion vacancies, in a cell of 32 formula units, as a (001) film at -2% strain: the host changes", "ZrO2 with 4 Al on cation sites and 2 anion vacancies, in a cell of 32 formula units, as a (001) film: the strain changes", "ZrO2 with 4 X on cation sites and 2 anion vacancies, in a cell of 32 formula units, as a (001) film at -2% strain: the element X changes"], "method": "Plane-wave PAW DFT in our DFT code, with static nuclei, in a neutral periodic cell of 32 formula units, Zr28Al4O62. Structures were searched with the learned potential PET-MAD, which also proposed the steps, and relaxed on r²SCAN+rVV10's forces at the k-point (¼, ¼, ¼). Values in r²SCAN, PBEsol and LDA are each relaxed again in that functional, on its own lattice, and HSE06's are single points on the r²SCAN+rVV10 structures. Energies, gaps and charges are taken on four k-points that include Γ, after a search for lower electronic states, which also tries spin in the main method, and in the others if the gap is narrow. A gap is between the last filled and the first empty level there, a defect's included. The smooth cutoff is centred at 570 eV, or 510 eV in HSE06. The film is a bulk cell with no surfaces, whose plane is held at this strain from the same composition's stress-free polar phase (positive is tensile). It can stretch and shear out of that plane. The polar phase's long axis is a, its polar and spacer layers alternate along b, and its polar axis is c. Space groups are those of the pure oxides. Each phase was tested for a plateau by relaxing its atoms further, towards 0.001 eV/Å, and then its cell if they moved, and any fall of over 0.5 meV per formula unit was kept. The cations are in one fixed quasi-random arrangement. Coordinations are Hoppe's effective ones, with their weighted bond lengths. PET-MAD tried each compensating vacancy or guest anion on each site in turn, separately in each stress-free phase. With several such vacancies that reaches only a few of their arrangements, so a phase's lowest one may lie several to tens of meV per formula unit under the one that is given. The search for the tetragonal phase leans against forms in which Hf and Zr lose their eighth bond, and of two searches for a sevenfold phase, one that keeps it whole is preferred to one that half collapses. Each rival phase is clamped to the same plane, in the lowest of the orientations that fit it best. The polar phase has the film's named orientation, and is listed again in its own lowest one, which is the fair match for its rivals. Lattices are in the first one's axes. The orientations that are tried follow the pure phase's shape and symmetry, so with dopants or vacancies an untried one can lie lower. The other methods keep the main one's orientations, which needn't be their lowest, as the functionals differ in how far they favour a denser one. A phase that wasn't found may last in an orientation that fits less well. Two cells' levels are lined up by the mean electrostatic potential at their O atoms. There is no vibrational, surface or interface energy.", "known_errors": ["The checks against measurements give mean differences, for r²SCAN+rVV10 unless another method is named. Our marks were set beforehand. A value's is in brackets, and changes between compositions or stresses have to be within 50% of their size, with 80% going the right way.", "The polar phase's lattice constants, against measured ones of HfO2 with Ce, Y or Zr and of ZrO2: 0.6% off on 16 values (mark 1%). This met our marks.", "The HSE06 gap, against a film of Hf0.5Zr0.5O2: 6% too high on 1 value (mark 10%). This met our marks.", "The tetragonal phase's energy over the monoclinic's at 0 K, against the heats of that change in hot HfO2 and ZrO2: 28% too high on 2 values (mark 30%); the change is 98% off. This missed our marks.", "Whether the dopants with which one lab found a high remanent polarisation (Y, La, Sr, Ba, Nd, Sm and Er) favour polar over monoclinic HfO2, at 6.25%, more than those with a low one (Al, Ga, In, Mg, Co and Ni): 42 of 42 pairs go the right way. This met our marks. The order within either group wasn't tested.", "Which way HfO2's phases move with more Y, Sr, Ba, Mg or Ce, against experiment: 5 of 6 go the right way. This met our marks. The wrong one is Mg's.", "Other dopants weren't checked, nor the effects of vacancies or strain.", "VASP's r²SCAN+rVV10 differs by 6% on 23 energies (of 36 meV per formula unit on average).", "In undoped crystals, on 33 energies (of 47 meV per formula unit on average), the differences from the RPA are 6% for r²SCAN+rVV10, 33% for r²SCAN, 13% for PBEsol, 35% for LDA and 50% for HSE06.", "A doped cell's stress-free phases are searched twice, the second time harder. So a lower form may remain.", "Another quasi-random arrangement of the dopants changed 84 energies between phases by 24% on average, and 28 meV per formula unit at most."], "doubts": ["Some of these results are doubtful; see the notes after them."], "energy_over_the_polar_phase_meV_per_formula_unit": {"monoclinic (P2₁/c)": {"r²SCAN+rVV10": -27.6, "r²SCAN": -34.8, "PBEsol": -40.5, "LDA": -28.7, "HSE06": -39.9, "methods_agree_on_the_sign": "yes"}, "antipolar orthorhombic (Pbca)": {"r²SCAN+rVV10": 14.2, "r²SCAN": 24.2, "PBEsol": 10.5, "LDA": 2.9, "HSE06": 24.1, "methods_agree_on_the_sign": "yes"}, "tetragonal (P4₂/nmc)": {"r²SCAN+rVV10": -33.9, "r²SCAN": -25.6, "PBEsol": -32.2, "LDA": -45.5, "HSE06": -27.6, "methods_agree_on_the_sign": "yes"}}, "lowest_of_these": {"r²SCAN+rVV10": "tetragonal", "r²SCAN": "monoclinic", "PBEsol": "monoclinic", "LDA": "tetragonal", "HSE06": "monoclinic"}, "phases": {"polar orthorhombic (Pca2₁)": {"search": "PET-MAD relaxed 17 starts, of which 17 kept this phase, and r²SCAN+rVV10 refined 2.", "r²SCAN+rVV10": {"a_b_c_A": [5.138, 4.926, 5.125], "angles_deg": [90.6, 88.6, 90.0], "volume_per_cation_site_A3": 32.41, "by_element": {"Al": {"coordination": 5.2, "bond_A": 1.885, "bader_charge_e": 2.59}, "Zr": {"coordination": 6.5, "bond_A": 2.119, "bader_charge_e": 2.68}, "O": {"coordination": 3.2, "bond_A": 2.081, "bader_charge_e": -1.38}}, "mean_anion_shifts_from_fluorite_A": {"tetragonal_along_a": 0.33, "polar_along_c": 0.172, "antipolar_along_c": 0.258}, "mean_stress_in_the_plane_GPa": -8.5, "rms_shift_from_the_pure_phase_A": 0.35}, "r²SCAN": {"a_b_c_A": [5.162, 4.936, 5.135], "angles_deg": [90.5, 88.5, 90.0]}, "PBEsol": {"a_b_c_A": [5.12, 4.919, 5.117], "angles_deg": [90.6, 88.6, 90.0]}, "LDA": {"a_b_c_A": [5.066, 4.884, 5.078], "angles_deg": [90.5, 89.4, 90.0]}, "gap_eV": {"r²SCAN+rVV10": 4.09, "r²SCAN": 4.14, "PBEsol": 3.61, "LDA": 3.67, "HSE06": 5.22}, "lowest_sites_found": [{"what": "anion vacancy", "bonded_sites": ["Al", "Zr", "Zr"], "nearest_dopant_A": 2.1, "nearest_vacancy_A": 3.0}, {"what": "anion vacancy", "bonded_sites": ["Al", "Zr", "Zr"], "nearest_dopant_A": 2.1, "nearest_vacancy_A": 3.0}]}, "monoclinic (P2₁/c)": {"search": "PET-MAD relaxed 18 starts, of which 18 kept this phase, and r²SCAN+rVV10 refined 3.", "r²SCAN+rVV10": {"a_b_c_A": [5.138, 4.926, 5.303], "angles_deg": [98.0, 88.3, 90.0], "volume_per_cation_site_A3": 33.21, "by_element": {"Al": {"coordination": 5.5, "bond_A": 1.911, "bader_charge_e": 2.6}, "Zr": {"coordination": 6.4, "bond_A": 2.114, "bader_charge_e": 2.67}, "O": {"coordination": 3.2, "bond_A": 2.081, "bader_charge_e": -1.37}}, "mean_stress_in_the_plane_GPa": -6.2}, "r²SCAN": {"a_b_c_A": [5.162, 4.936, 5.327], "angles_deg": [98.1, 88.2, 90.0]}, "PBEsol": {"a_b_c_A": [5.12, 4.919, 5.31], "angles_deg": [98.2, 88.3, 90.0]}, "LDA": {"a_b_c_A": [5.066, 4.884, 5.265], "angles_deg": [98.2, 88.4, 90.0]}, "gap_eV": {"r²SCAN+rVV10": 4.12, "r²SCAN": 4.12, "PBEsol": 3.59, "LDA": 3.59, "HSE06": 5.19}, "last_filled_and_first_empty_levels'_shifts_from_the_polar_phase_eV": {"HSE06": [-0.17, -0.2]}, "lowest_sites_found": [{"what": "anion vacancy", "bonded_sites": ["Al", "Zr", "Zr", "Zr"], "nearest_dopant_A": 2.2, "nearest_vacancy_A": 5.2}, {"what": "anion vacancy", "bonded_sites": ["Al", "Zr", "Zr"], "nearest_dopant_A": 2.1, "nearest_vacancy_A": 5.2}]}, "antipolar orthorhombic (Pbca)": {"search": "PET-MAD relaxed 19 starts, of which 19 kept this phase, and r²SCAN+rVV10 refined 3.", "r²SCAN+rVV10": {"a_b_c_A": [5.138, 4.926, 5.196], "angles_deg": [91.2, 89.8, 90.0], "volume_per_cation_site_A3": 32.87, "by_element": {"Al": {"coordination": 5.0, "bond_A": 1.896, "bader_charge_e": 2.59}, "Zr": {"coordination": 6.6, "bond_A": 2.138, "bader_charge_e": 2.68}, "O": {"coordination": 3.2, "bond_A": 2.098, "bader_charge_e": -1.38}}, "mean_stress_in_the_plane_GPa": -0.5}, "r²SCAN": {"a_b_c_A": [5.162, 4.936, 5.206], "angles_deg": [91.3, 89.8, 90.0]}, "PBEsol": {"a_b_c_A": [5.12, 4.919, 5.19], "angles_deg": [91.2, 89.8, 90.0]}, "LDA": {"a_b_c_A": [5.066, 4.884, 5.148], "angles_deg": [91.0, 89.8, 90.0]}, "gap_eV": {"r²SCAN+rVV10": 3.93, "r²SCAN": 3.94, "PBEsol": 3.44, "LDA": 3.53, "HSE06": 5.06}, "last_filled_and_first_empty_levels'_shifts_from_the_polar_phase_eV": {"HSE06": [-0.06, -0.22]}, "lowest_sites_found": [{"what": "anion vacancy", "bonded_sites": ["Al", "Zr", "Zr"], "nearest_dopant_A": 2.1, "nearest_vacancy_A": 3.0}, {"what": "anion vacancy", "bonded_sites": ["Al", "Zr", "Zr"], "nearest_dopant_A": 2.1, "nearest_vacancy_A": 3.0}]}, "tetragonal (P4₂/nmc)": {"search": "PET-MAD relaxed 18 starts, of which 17 kept this phase, and r²SCAN+rVV10 refined 1.", "r²SCAN+rVV10": {"a_b_c_A": [5.138, 4.926, 5.186], "angles_deg": [89.4, 90.1, 90.0], "volume_per_cation_site_A3": 32.81, "by_element": {"Al": {"coordination": 4.2, "bond_A": 1.816, "bader_charge_e": 2.58}, "Zr": {"coordination": 6.6, "bond_A": 2.138, "bader_charge_e": 2.69}, "O": {"coordination": 3.1, "bond_A": 2.082, "bader_charge_e": -1.38}}, "mean_stress_in_the_plane_GPa": -2.8, "rms_shift_from_the_pure_phase_A": 0.4, "share_of_Hf_and_Zr_with_eight_bonds_of_those_that_vacancies_allow": 0.52}, "r²SCAN": {"a_b_c_A": [5.162, 4.936, 5.206], "angles_deg": [89.3, 90.1, 90.0]}, "PBEsol": {"a_b_c_A": [5.12, 4.919, 5.173], "angles_deg": [89.3, 90.2, 90.0]}, "LDA": {"a_b_c_A": [5.066, 4.884, 5.129], "angles_deg": [89.3, 90.1, 90.0]}, "gap_eV": {"r²SCAN+rVV10": 4.27, "r²SCAN": 4.27, "PBEsol": 3.78, "LDA": 3.79, "HSE06": 5.41}, "last_filled_and_first_empty_levels'_shifts_from_the_polar_phase_eV": {"HSE06": [-0.2, -0.01]}, "lowest_sites_found": [{"what": "anion vacancy", "bonded_sites": ["Al", "Zr", "Zr", "Zr"], "nearest_dopant_A": 2.1, "nearest_vacancy_A": 3.3}, {"what": "anion vacancy", "bonded_sites": ["Al", "Al", "Zr", "Zr"], "nearest_dopant_A": 2.0, "nearest_vacancy_A": 3.3}]}, "best-oriented polar": {"search": "PET-MAD relaxed 2 starts, of which 0 kept this phase, and r²SCAN+rVV10 refined 1.", "not_found": "In r²SCAN+rVV10 it distorted past our own limits for counting it as that phase. It ended 0.35 Å rms from the pure polar phase, with 5 atoms over 0.7 Å from its sites, and 30% of the way to the monoclinic phase. That end lies at -22.9 meV per formula unit from the polar phase."}, "non-polar orthorhombic (Pbcn)": {"not_found": "It wasn't found without stress, so it wasn't tried as a film."}}, "r²SCAN+rVV10_structure_of_the_polar_phase": {"cell_A": [[10.276, 0.0, 0.0], [0.0, 9.852, 0.0], [0.246, -0.104, 10.246]], "fractional_positions": {"Al": "0.0057 0.9988 0.0098; 0.2078 0.4999 0.2657; 0.5383 0.4946 0.5126; 0.5076 0.7056 0.7210", "Zr": "0.0226 0.0112 0.4949; 0.9873 0.2341 0.2356; 0.9791 0.2297 0.7537; 0.0220 0.5152 0.9941; 0.0063 0.4871 0.5132; 0.0015 0.7491 0.2527; 0.9869 0.7542 0.7419; 0.2375 0.0159 0.2313; 0.2368 0.0218 0.7629; 0.2586 0.2888 0.0322; 0.2709 0.2493 0.4973; 0.2471 0.5228 0.7393; 0.2643 0.7407 0.0050; 0.2521 0.7239 0.4733; 0.4955 0.9920 0.0226; 0.5098 0.0028 0.4974; 0.4908 0.2638 0.2590; 0.4728 0.2488 0.7558; 0.5291 0.5248 0.9843; 0.4842 0.7295 0.2517; 0.7356 0.0083 0.2432; 0.7073 0.9993 0.7583; 0.7561 0.2493 0.0078; 0.7655 0.2309 0.4952; 0.7374 0.5108 0.2524; 0.7440 0.5085 0.7403; 0.7779 0.7461 0.9977; 0.7616 0.7423 0.4978", "O": "0.1308 0.1369 0.1081; 0.1221 0.1393 0.3651; 0.1296 0.1524 0.6225; 0.0687 0.0720 0.8626; 0.0906 0.3939 0.1612; 0.1787 0.4041 0.4234; 0.0702 0.4100 0.6925; 0.2001 0.4456 0.9243; 0.1492 0.6315 0.1372; 0.0959 0.6196 0.3762; 0.1371 0.6392 0.6202; 0.1216 0.6781 0.8743; 0.0981 0.8859 0.1108; 0.1602 0.8781 0.3642; 0.1172 0.8906 0.6457; 0.3832 0.1359 0.1228; 0.3686 0.1077 0.3727; 0.3767 0.0965 0.6300; 0.2988 0.1781 0.8637; 0.3276 0.3751 0.1989; 0.4399 0.3587 0.4366; 0.3205 0.3527 0.6666; 0.4368 0.3607 0.9303; 0.4017 0.6303 0.0948; 0.3318 0.6142 0.3312; 0.3949 0.6190 0.5986; 0.3854 0.6413 0.8462; 0.3493 0.8691 0.1452; 0.4119 0.8428 0.4235; 0.3361 0.9094 0.8980; 0.6306 0.1383 0.1238; 0.6180 0.1428 0.3748; 0.6264 0.1349 0.6276; 0.5624 0.1193 0.8771; 0.5847 0.4047 0.1536; 0.6821 0.4024 0.4256; 0.5712 0.4072 0.6745; 0.6943 0.4101 0.9112; 0.6459 0.6480 0.1245; 0.5958 0.6252 0.3779; 0.6372 0.6283 0.6145; 0.6272 0.6560 0.8563; 0.5747 0.9029 0.1864; 0.6757 0.9035 0.4229; 0.5403 0.8783 0.6748; 0.6616 0.9011 0.9387; 0.8866 0.0958 0.1054; 0.8721 0.0966 0.3649; 0.8832 0.0943 0.6176; 0.8163 0.1372 0.8537; 0.8258 0.3386 0.1783; 0.9325 0.3330 0.4127; 0.8345 0.3474 0.6542; 0.9505 0.3332 0.9358; 0.8958 0.6064 0.1257; 0.8579 0.6098 0.3748; 0.8877 0.6149 0.6245; 0.8787 0.6085 0.8714; 0.8354 0.8434 0.1784; 0.9321 0.8411 0.4354; 0.8133 0.8430 0.6806; 0.9259 0.8644 0.9172"}}, "notes_on_the_results": {"doubts": ["The cell that is listed as the polar phase is strongly distorted, and lies 26% of the way to the monoclinic phase. The other energies count from it.", "The cell that is listed as tetragonal is so only on average. It has distorted with the cell's own period, and only 52% of the Hf and Zr that could have eight bonds keep them. An undistorted tetragonal phase would lie higher."]}, "run_times": ["one phase's search with PET-MAD, and its r²SCAN+rVV10 relaxations in our DFT code, 3 runs (94 atoms): 1,793 to 3,321 s each on 4 vCPUs (AMD EPYC).", "one phase's search with PET-MAD, and its r²SCAN+rVV10 relaxations in our DFT code, 7 runs (94 atoms): 855 to 3,482 s each on 8 vCPUs (AMD EPYC).", "tighter r²SCAN+rVV10 relaxations of the phases in our DFT code, 6 runs (94 atoms): 52 to 361 s each on 8 vCPUs (AMD EPYC 9755, Intel Xeon).", "one phase's r²SCAN+rVV10 relaxations in our DFT code as a clamped film, with starts and steps from PET-MAD, 5 runs (94 atoms): 152 to 388 s each on 8 vCPUs (AMD EPYC 9755).", "r²SCAN+rVV10 single points in our DFT code, with a search for lower electronic states and Bader charges (94 atoms): 892 s on 8 vCPUs (AMD EPYC 9755).", "the phases, bands and saddle relaxed again in r²SCAN, in our DFT code, with steps from PET-MAD (94 atoms): 374 s on 8 vCPUs (AMD EPYC 9755).", "tighter r²SCAN relaxations of the phases in our DFT code (94 atoms): 221 s on 8 vCPUs (AMD EPYC 9755).", "r²SCAN single points in our DFT code, with a search for lower electronic states (94 atoms): 286 s on 8 vCPUs (AMD EPYC 9755).", "the phases, bands and saddle relaxed again in PBEsol, in our DFT code, with steps from PET-MAD (94 atoms): 183 s on 8 vCPUs (AMD EPYC 9755).", "tighter PBEsol relaxations of the phases in our DFT code (94 atoms): 158 s on 8 vCPUs (AMD EPYC 9755).", "PBEsol single points in our DFT code, with a search for lower electronic states (94 atoms): 78 s on 8 vCPUs (AMD EPYC 9755).", "the phases, bands and saddle relaxed again in LDA, in our DFT code, with steps from PET-MAD (94 atoms): 270 s on 8 vCPUs (AMD EPYC 9755).", "tighter LDA relaxations of the phases in our DFT code (94 atoms): 151 s on 8 vCPUs (AMD EPYC 9755).", "LDA single points in our DFT code, with a search for lower electronic states (94 atoms): 62 s on 8 vCPUs (AMD EPYC 9755).", "HSE06 single points in our DFT code, with a search for lower electronic states (94 atoms): 33 s on one H100."]}